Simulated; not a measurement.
{"material": "amorphous SiO₂/largely crystalline HfO₂ with an oxide layer of 75% Al and 25% Ge", "family": "dipole layers between amorphous silica and largely crystalline hafnia", "design": {"dopant": "Ge", "codopant": "Al", "share": 75}, "added_cations_1e14_per_cm2": {"Al": 5.44, "Ge": 1.81}, "method": "Learned potentials made this structure. NEP89 quenched the two films, and PET-MAD relaxed them, and then, with every mass set to 25 u, melted the middle of the stack at 5000 K, held it at 3200 K for 4.5 ps, cooled it to 1400 K in 9 ps and then to 100 K, and relaxed it. r²SCAN at 500 eV (PAW, Γ point, dipole correction) then relaxed it for up to 12 steps, towards 0.12 eV/Å. Atoms tagged 0 stayed where the potentials put them, and those tagged 2 moved as one body. The undoped stacks' and crystalline oxides' values were calculated beforehand in the DFT code, with the same PAW files. A threshold shift is the vacuum step of a blank, which is the same stack with a layer of HfO₂, less this stack's.", "check_against_measurements": "This method missed its check: for six elements, differences between mean shifts were 0.32 V off, where 0.25 was allowed and predicting no change gives 0.44. That supports a large change's direction, and not its size. The other quantities are unchecked. Measured with Al alone, in other stacks: +40 mV for each 10¹⁴/cm² (Suarez-Segovia et al., IEEE Electron Device Letters), and +0.12 V for 0.56 nm of its oxide (Zheng et al., IEEE Transactions on Electron Devices, 2022). No measured shift was compared for Ge.", "limits": "There is no silicon channel, gate metal or fixed charge, and the layer was put at the interface by hand. The potentials have no explicit long-range electrostatics. PET-MAD's energies favour large dipoles more than r²SCAN's do, so it probably exaggerates differences between layers. The slab's free faces can set its gap. The melt's height is fixed by an assumed volume for each oxide, which the added thickness mostly repeats.", "note": "This is one small glass. Its step scatters from glass to glass by 0.6 to 1.2 V, depending on the layer, so only the mean of many is a prediction. A state's shares are as the DFT code divides it among the atoms, and another division would give other shares.", "zero_of_the_shifts": "The blank only adds HfO₂ to HfO₂, which should shift nothing, yet its vacuum step lies 0.26 ± 0.05 V from that of the stack with no layer, for an unknown cause. So the zero of these shifts is unsure by about that much, and those from the blank were mostly more negative than the measured ones.", "threshold_shift_of_all_cells_V": {"mean": 0.224, "standard_error": 0.083, "cells": 125, "mean_from_the_stack_with_no_layer": 0.476}, "r2SCAN": {"vacuum_step_hafnia_less_silica_eV": -0.87, "slab_gap_eV": 3.623, "highest_filled_state_shares": {"Si": 0.0, "O": 0.95, "Hf": 0.04, "Al": 0.0, "Ge": 0.0}, "lowest_empty_state_shares": {"Si": 0.03, "O": 0.52, "Hf": 0.38, "Al": 0.04, "Ge": 0.04}, "threshold_shift_V": -1.062, "largest_force_left_eV_per_angstrom": 0.058, "dopants": {"Al": {"effective_coordination_number": 3.99, "oxygen_bond_angstrom": 1.78, "share_of_its_oxygens_on_Si": 0.43, "share_of_its_oxygens_on_Hf": 0.67}, "Ge": {"effective_coordination_number": 3.85, "oxygen_bond_angstrom": 1.747, "share_of_its_oxygens_on_Si": 0.38, "share_of_its_oxygens_on_Hf": 0.38}}, "Si_O_Si_bridges": 41, "oxygens_on_one_Si": 14, "O_O_bonds": 0}, "structure_from_the_learned_potentials": {"cell_angstrom": [10.5, 10.5, 29.0], "elements": "Si O O O O Si Si O O O Si O Si O O Si Si O Si Si O O O O O O O Si O O Si O O O O O O O Si O Si Si O O Si O Si O O O O Si O O O O Si O O O Si O O Si O O Si O O Si Si Si O Hf Hf O O O O O O O O Hf O Hf O O O O O Hf O Hf O Hf O O O O O Hf Hf O O Hf Hf O O O O O Hf Hf O O O O Hf Hf O O O O Hf Hf O O O O Hf Hf O O Hf Hf O Hf Hf O O O Hf O O O O O Al Al Al Al O O Ge Al O O O O O Ge O Al O", "tags": "000001011011011100101010101100101100001101100101011011011110000110100100221222121111112221212121122121112212111222111122122112111222222112212211111111111111111111111", "positions_angstrom": [[2.89, 8.423, 5.95], [7.888, 6.806, 6.298], [8.286, 2.009, 7.276], [9.665, 8.575, 5.802], [4.387, 8.602, 5.374], [9.264, 2.418, 15.784], [6.776, 9.222, 8.831], [4.114, 3.443, 9.871], [4.328, 7.337, 11.244], [8.072, 8.752, 7.968], [9.841, 8.785, 11.26], [9.497, 8.019, 9.876], [1.938, 3.24, 7.017], [7.005, 10.354, 9.896], [10.398, 4.646, 12.435], [8.408, 6.807, 9.656], [1.843, 8.073, 8.491], [3.144, 2.26, 6.537], [7.139, 9.094, 12.972], [1.388, 6.0, 6.492], [5.816, 1.867, 10.743], [4.971, 0.527, 5.785], [0.06, 7.523, 12.091], [1.742, 9.541, 5.593], [8.599, 5.993, 11.098], [8.966, 5.626, 8.486], [8.995, 6.29, 13.814], [9.645, 6.19, 12.345], [0.643, 9.047, 7.95], [0.4, 2.81, 6.713], [0.212, 1.217, 10.385], [2.182, 4.626, 6.254], [4.491, 9.902, 10.461], [9.359, 3.381, 14.442], [7.006, 9.18, 5.54], [5.868, 2.868, 6.229], [1.496, 6.551, 8.023], [10.315, 5.756, 6.194], [3.488, 8.712, 10.998], [6.926, 7.612, 9.608], [8.16, 8.385, 6.373], [6.338, 4.166, 13.604], [6.905, 4.854, 15.034], [10.125, 0.452, 6.322], [8.85, 5.644, 6.863], [1.796, 1.722, 10.441], [0.329, 9.528, 6.412], [2.272, 8.322, 10.004], [4.987, 1.571, 8.288], [9.78, 2.143, 11.358], [6.501, 7.64, 12.661], [9.874, 1.693, 7.294], [0.126, 10.162, 10.923], [5.543, 2.907, 14.25], [2.157, 7.042, 5.514], [6.208, 10.314, 12.406], [5.805, 0.268, 10.929], [1.323, 2.214, 13.478], [8.565, 9.162, 12.201], [5.635, 9.435, 7.704], [4.702, 1.822, 6.696], [6.578, 3.609, 8.59], [3.113, 8.473, 7.567], [5.117, 6.834, 12.58], [7.877, 1.576, 15.698], [1.97, 3.516, 8.602], [2.525, 3.149, 10.068], [10.328, 1.296, 8.779], [8.047, 4.34, 6.399], [5.443, 2.689, 9.383], [7.188, 3.207, 7.121], [5.518, 9.542, 6.091], [3.493, 2.092, 21.798], [10.493, 0.622, 23.191], [4.339, 7.364, 17.994], [6.989, 2.092, 21.802], [5.238, 4.579, 23.568], [5.244, 7.02, 23.618], [5.037, 8.467, 19.847], [5.245, 9.829, 23.564], [9.266, 3.616, 16.89], [7.161, 9.314, 14.541], [8.738, 8.821, 19.915], [3.659, 10.197, 19.576], [2.228, 4.113, 11.349], [1.164, 6.119, 18.089], [10.49, 4.62, 21.611], [10.487, 7.343, 21.805], [10.498, 9.871, 21.606], [8.095, 3.233, 19.466], [1.746, 9.826, 23.562], [7.353, 9.915, 16.387], [3.49, 4.62, 21.612], [3.555, 4.524, 19.501], [10.491, 2.094, 21.804], [8.862, 5.279, 15.52], [1.888, 9.116, 20.006], [3.491, 7.341, 21.808], [8.739, 4.579, 23.566], [3.858, 9.648, 14.935], [6.995, 7.339, 21.799], [0.389, 8.343, 16.018], [3.157, 6.195, 15.119], [10.46, 6.34, 16.235], [1.745, 1.768, 23.614], [3.494, 0.622, 23.189], [6.868, 9.459, 19.429], [8.737, 7.024, 23.626], [6.419, 8.58, 17.605], [7.766, 5.548, 17.336], [1.952, 3.275, 19.888], [3.497, 9.866, 21.607], [6.991, 5.873, 23.195], [8.739, 3.209, 22.093], [5.542, 0.698, 16.344], [7.611, 0.456, 18.266], [5.549, 0.537, 19.719], [6.073, 3.252, 17.165], [6.99, 0.624, 23.193], [8.741, 8.459, 22.09], [3.3, 1.383, 18.627], [1.739, 4.576, 23.566], [8.745, 9.832, 23.558], [4.88, 6.213, 16.217], [1.701, 2.28, 18.064], [1.74, 8.457, 22.09], [0.418, 0.905, 18.725], [2.261, 4.357, 17.643], [2.845, 6.446, 19.246], [5.239, 1.772, 23.621], [5.24, 3.211, 22.093], [5.244, 8.457, 22.092], [1.735, 7.018, 23.62], [6.992, 9.869, 21.61], [10.486, 5.872, 23.196], [6.49, 2.208, 18.944], [1.688, 7.558, 14.466], [1.742, 3.21, 22.091], [3.488, 5.871, 23.198], [0.523, 8.219, 18.007], [8.739, 1.772, 23.62], [6.992, 4.617, 21.611], [0.07, 9.632, 19.433], [5.111, 3.262, 19.942], [5.378, 5.241, 12.815], [0.116, 1.635, 16.046], [3.725, 9.398, 17.704], [5.164, 5.535, 18.528], [8.745, 4.478, 18.432], [3.877, 0.113, 16.385], [9.164, 3.243, 12.56], [6.068, 5.092, 16.974], [2.282, 4.692, 14.21], [2.578, 7.147, 16.796], [1.554, 3.836, 12.917], [6.145, 2.202, 15.709], [1.196, 9.971, 14.7], [2.649, 1.403, 16.181], [7.513, 3.701, 12.61], [10.147, 5.316, 18.92], [9.225, 9.252, 16.252], [2.599, 9.006, 13.975], [4.076, 7.266, 13.745], [1.413, 1.228, 14.934], [2.746, 9.334, 12.295]]}, "structure_after_r2SCAN": {"cell_angstrom": [10.5, 10.5, 29.0], "elements": "Si O O O O Si Si O O O Si O Si O O Si Si O Si Si O O O O O O O Si O O Si O O O O O O O Si O Si Si O O Si O Si O O O O Si O O O O Si O O O Si O O Si O O Si O O Si Si Si O Hf Hf O O O O O O O O Hf O Hf O O O O O Hf O Hf O Hf O O O O O Hf Hf O O Hf Hf O O O O O Hf Hf O O O O Hf Hf O O O O Hf Hf O O O O Hf Hf O O Hf Hf O Hf Hf O O O Hf O O O O O Al Al Al Al O O Ge Al O O O O O Ge O Al O", "tags": "000001011011011100101010101100101100001101100101011011011110000110100100221222121111112221212121122121112212111222111122122112111222222112212211111111111111111111111", "positions_angstrom": [[2.89, 8.423, 5.95], [7.888, 6.806, 6.298], [8.286, 2.009, 7.276], [9.665, 8.575, 5.802], [4.387, 8.602, 5.374], [9.351, 2.556, 15.707], [6.776, 9.222, 8.831], [4.13, 3.47, 9.848], [4.353, 7.392, 11.216], [8.072, 8.752, 7.968], [9.884, 8.846, 11.225], [9.5, 8.074, 9.852], [1.938, 3.24, 7.017], [7.037, 10.381, 9.861], [10.454, 4.743, 12.374], [8.422, 6.847, 9.637], [1.843, 8.073, 8.491], [3.144, 2.26, 6.537], [7.2, 9.156, 12.935], [1.388, 6.0, 6.492], [5.83, 1.891, 10.728], [4.971, 0.527, 5.785], [0.124, 7.589, 12.027], [1.742, 9.541, 5.593], [8.637, 6.05, 11.071], [8.966, 5.626, 8.486], [9.051, 6.407, 13.754], [9.696, 6.272, 12.295], [0.643, 9.047, 7.95], [0.4, 2.81, 6.713], [0.243, 1.266, 10.376], [2.182, 4.626, 6.254], [4.539, 9.922, 10.398], [9.438, 3.514, 14.366], [7.006, 9.18, 5.54], [5.868, 2.868, 6.229], [1.496, 6.551, 8.023], [10.315, 5.756, 6.194], [3.516, 8.762, 10.959], [6.924, 7.632, 9.604], [8.16, 8.385, 6.373], [6.402, 4.274, 13.551], [6.986, 4.965, 14.964], [10.125, 0.452, 6.322], [8.85, 5.644, 6.863], [1.826, 1.764, 10.448], [0.329, 9.528, 6.412], [2.285, 8.345, 9.993], [4.987, 1.571, 8.288], [9.818, 2.209, 11.333], [6.59, 7.704, 12.567], [9.874, 1.693, 7.294], [0.181, 10.212, 10.896], [5.606, 3.014, 14.188], [2.157, 7.042, 5.514], [6.248, 10.358, 12.369], [5.839, 0.294, 10.895], [1.397, 2.348, 13.43], [8.638, 9.253, 12.188], [5.635, 9.435, 7.704], [4.702, 1.822, 6.696], [6.578, 3.609, 8.59], [3.113, 8.473, 7.567], [5.187, 6.934, 12.537], [7.967, 1.709, 15.606], [1.97, 3.516, 8.602], [2.545, 3.188, 10.06], [10.328, 1.296, 8.779], [8.047, 4.34, 6.399], [5.446, 2.699, 9.373], [7.188, 3.207, 7.121], [5.518, 9.542, 6.091], [3.627, 2.196, 21.712], [10.626, 0.725, 23.105], [4.429, 7.485, 17.93], [7.122, 2.195, 21.717], [5.372, 4.683, 23.482], [5.378, 7.124, 23.533], [5.148, 8.586, 19.754], [5.378, 9.932, 23.478], [9.343, 3.754, 16.808], [7.205, 9.364, 14.502], [8.87, 8.933, 19.833], [3.78, 10.32, 19.496], [2.256, 4.205, 11.29], [1.266, 6.223, 17.996], [10.624, 4.723, 21.525], [10.621, 7.447, 21.72], [10.632, 9.974, 21.521], [8.197, 3.341, 19.358], [1.879, 9.929, 23.476], [7.449, 10.038, 16.319], [3.624, 4.724, 21.526], [3.677, 4.638, 19.432], [10.624, 2.198, 21.719], [8.941, 5.41, 15.466], [2.018, 9.221, 19.912], [3.625, 7.444, 21.722], [8.872, 4.683, 23.48], [3.951, 9.851, 14.848], [7.129, 7.442, 21.714], [0.485, 8.468, 15.954], [3.258, 6.328, 15.053], [10.572, 6.455, 16.142], [1.879, 1.871, 23.528], [3.627, 0.725, 23.103], [6.999, 9.571, 19.354], [8.871, 7.127, 23.54], [6.548, 8.699, 17.523], [7.858, 5.685, 17.265], [2.084, 3.386, 19.804], [3.631, 9.969, 21.522], [7.125, 5.977, 23.109], [8.873, 3.313, 22.007], [5.645, 0.837, 16.31], [7.744, 0.564, 18.196], [5.671, 0.641, 19.643], [6.168, 3.385, 17.091], [7.124, 0.727, 23.108], [8.874, 8.563, 22.005], [3.44, 1.505, 18.528], [1.872, 4.679, 23.481], [8.879, 9.936, 23.473], [4.974, 6.323, 16.146], [1.828, 2.4, 17.986], [1.874, 8.56, 22.004], [0.564, 1.013, 18.646], [2.357, 4.469, 17.551], [2.946, 6.552, 19.163], [5.372, 1.876, 23.535], [5.374, 3.315, 22.007], [5.378, 8.561, 22.006], [1.868, 7.122, 23.534], [7.125, 9.973, 21.524], [10.62, 5.975, 23.11], [6.593, 2.312, 18.852], [1.802, 7.698, 14.394], [1.876, 3.313, 22.005], [3.622, 5.975, 23.112], [0.619, 8.335, 17.929], [8.873, 1.876, 23.534], [7.126, 4.72, 21.526], [0.202, 9.749, 19.362], [5.237, 3.376, 19.853], [5.419, 5.34, 12.778], [0.198, 1.769, 15.972], [3.832, 9.523, 17.616], [5.281, 5.67, 18.46], [8.839, 4.612, 18.362], [3.974, 0.265, 16.332], [9.212, 3.344, 12.507], [6.163, 5.221, 16.91], [2.354, 4.85, 14.123], [2.679, 7.281, 16.718], [1.605, 3.965, 12.871], [6.24, 2.331, 15.642], [1.285, 10.111, 14.646], [2.743, 1.549, 16.11], [7.565, 3.811, 12.544], [10.232, 5.468, 18.835], [9.323, 9.385, 16.151], [2.692, 9.158, 13.93], [4.211, 7.434, 13.729], [1.501, 1.362, 14.88], [2.808, 9.439, 12.238]]}, "run_times": ["melt and quench of 2 cells with the learned potential PET-MAD, 64 runs (165 atoms): 2,256 to 6,742 s each on 4 vCPUs (AMD EPYC, Intel Xeon).", "r²SCAN relaxation, 128 runs (165 atoms): 96 to 715 s each on 16 vCPUs (AMD EPYC, Intel Xeon).", "HSE06 single point, 4 runs (165 atoms): 383 to 537 s each on 16 vCPUs (AMD EPYC)."]}